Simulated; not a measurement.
{"formula": "MgZnTe2", "space_group": "Pnma", "property": "Bader charges", "method": {"name": "r²SCAN+rVV10, with Bader's analysis of the density", "program": "our DFT code", "known_error": "In our tests on over 100 crystals, our DFT code's and VASP's mean charges of an element differed by 0.01 e in the median, and by about 0.3 e at most, in perchlorates, where our DFT code's match a calculation with all the electrons."}, "notes": ["Sites are numbered by element in the order of the structure's list, and are given only where an element's atoms differ by 0.05 e or more.", "A Bader charge is not an oxidation state: in a salt it's usually smaller, and in an alloy it also counts how the atoms share the space.", "Our own script averages the atoms' charges, and gives any maximum of the density on a bond between two like atoms of a non-metal or metalloid to those atoms.", "The values leave out spin–orbit coupling.", "The remaining notes are on the crystal's structure and ground state.", "The gap in r²SCAN+rVV10 is typically 20 to 30% too narrow, by our tests.", "With spin–orbit coupling a gap in r²SCAN+rVV10 is usually too narrow, so it needn't be nearer the real one than the gap without."], "caution": "The crystal's structure or ground state is in some doubt; see the notes after the results.", "values": {"mean_charges_e": {"Mg": 1.6, "Zn": 0.65, "Te": -1.12}, "charges_of_unlike_sites_e": {"Te1": -1.35, "Te2": -0.9}, "mean_basin_volumes_Å3": {"Mg": 7.8, "Zn": 17.4, "Te": 52.9}}, "structure": {"cell": {"a": 11.2, "b": 4.424, "c": 11.513}, "sites": [["Mg", "4c", 0.0399, 0.25, 0.1249], ["Zn", "4c", 0.1137, 0.25, 0.5491], ["Te", "4c", 0.3453, 0.25, 0.5339], ["Te", "4c", 0.4765, 0.25, 0.1437]], "relaxed_in": "r²SCAN+rVV10", "starting_structure": "a calculated one from the Alexandria database"}, "ground_state": {"method": "r²SCAN+rVV10", "program": "our DFT code", "energy_above_hull_meV_per_atom": 144, "magnetic_order": "none"}, "notes_on_the_results": {"notes": ["The basins leave out 8% of the cell, where the density is under 0.001 electrons per bohr³.", "The remaining notes are on the crystal's structure and ground state.", "Another structure of this formula, one from Alexandria in space group I-42d, lies 128 meV per atom below the crystal."]}, "run_times": {"this_property": ["Our DFT code, r²SCAN+rVV10 single point with Bader charges (16 atoms, 84 k-points): 38 s on 16 vCPUs (Intel Xeon)."]}}